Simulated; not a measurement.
{"formula": "FeP2O7", "space_group": "P-1", "property": "orbital make-up of the electronic states", "method": {"name": "r²SCAN+U (U = 2.5 eV on Fe), with Löwdin's projections of the states", "program": "our DFT code", "known_error": "In our tests on eleven compounds of Cr to Ni, VASP's U, which acts on other orbitals than our DFT code's, gave the d states 1 to 9 points more of the valence edge, in one made the lowest empty state another band's, and moved the d states' centre up by up to 0.4 eV and the anion's p down by up to 0.6 in the five where those were compared, while another choice of orbitals often changes a share by 10 to 60% of itself."}, "notes": ["Our DFT code projects the states on free atoms' orbitals, made orthogonal by Löwdin's method, and our own script averages over energy, so counts and shares are approximate.", "A shell's centre is the mean energy of the middle 80% of its filled states, over all its element's atoms, and its marks are the means around their 10% and 90% points. Its count includes its share of the bonds, so a formally empty shell has one too.", "What a shell has below the lowest energy that is counted, as in the 2s bands of N, O and F, is left out, so its count can be short.", "Energies are from the valence-band top, and states are counted down to −12 eV. A shell may have gaps between its marks, so its centre is a mean and needn't be a level. Weight in a distant band can pull a mark far out, and the centre too.", "The U lowers the filled states of the shell that it acts on and raises the empty ones, so these figures depend on its size.", "The shares of the highest filled and the lowest empty state are means over any states that are degenerate with them. Those within 0.3 eV can differ, since a flatter band nearby can outweigh that state.", "The rest of the states lies in shells that aren't named, such as most elements' outer s, or in no orbital, as between the atoms. Most metals' empty p shells aren't projected on, so their neighbours' counts and shares take in part of that weight.", "The remaining notes are on the crystal's structure and ground state.", "In our tests on oxides, the gap in r²SCAN with a U missed measured ones by 0.5 eV on average, and was about as often too wide as too narrow.", "r²SCAN+U can choose the wrong magnetic order, or give one to a crystal that really has none."], "caution": "The crystal's structure or ground state is in some doubt; see the notes after the results.", "structure": {"cell": {"a": 6.33, "b": 6.556, "c": 6.862, "alpha": 91.84, "beta": 114.86, "gamma": 91.74}, "sites": [["Fe", "2i", 0.1075, 0.3496, 0.2111], ["P", "2i", 0.0875, 0.8473, 0.2866], ["P", "2i", 0.3352, 0.6185, 0.6669], ["O", "2i", 0.0561, 0.6654, 0.13], ["O", "2i", 0.1436, 0.0507, 0.2213], ["O", "2i", 0.1385, 0.1258, 0.6816], ["O", "2i", 0.2038, 0.6696, 0.7998], ["O", "2i", 0.2347, 0.4261, 0.5197], ["O", "2i", 0.3003, 0.8002, 0.5031], ["O", "2i", 0.4069, 0.3826, 0.1982]], "relaxed_in": "r²SCAN+U (U = 2.5 eV on Fe)", "starting_structure": "a calculated one from the Alexandria database"}, "values": {"filled_shells": {"Fe 3d": {"electrons_per_atom": 5.6, "centre_eV": -5.93, "lower_mark_eV": -7.8, "upper_mark_eV": -2.1}, "P 3p": {"electrons_per_atom": 1.0, "centre_eV": -5.46, "lower_mark_eV": -9.0, "upper_mark_eV": -2.3}, "O 2p": {"electrons_per_atom": 5.0, "centre_eV": -3.13, "lower_mark_eV": -7.1, "upper_mark_eV": -0.8}}, "shares_within_0.3_eV_of_the_valence_band_top_percent": {"O 2p": 94, "Fe 3d": 4, "the rest": 2}, "shares_within_0.3_eV_of_the_conduction_band_bottom_percent": {"O 2p": 95, "P 3p": 2, "Fe 3d": 1, "the rest": 2}, "shares_of_the_highest_filled_state_percent": {"O 2p": 94, "Fe 3d": 4, "the rest": 2}, "shares_of_the_lowest_empty_state_percent": {"O 2p": 95, "P 3p": 2, "Fe 3d": 1, "the rest": 2}}, "ground_state": {"method": "r²SCAN+U", "program": "our DFT code", "energy_above_hull_meV_per_atom": 120, "magnetic_order": "antiferromagnetic"}, "notes_on_the_results": {"notes": ["The remaining notes are on the crystal's structure and ground state.", "Another structure of this formula, one from the Materials Project in space group P2_1/c, lies 23 meV per atom below the crystal."]}, "run_times": {"this_property": ["Our DFT code, r²SCAN+U single point with density of states (40 atoms, 80 k-points, 441-point k-mesh for the density of states, spin-polarised): 2.3 min on 16 vCPUs (AMD EPYC)."]}}